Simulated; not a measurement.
{"formula": "BaTe2F10", "space_group": "C2/c", "property": "point defect", "of": {"defect": "interstitial H"}, "method": {"name": "DD-RSH-CAM supercell at one k-point, with the atoms held where r²SCAN+rVV10 left them after a search in PBEsol, and corrected for its size", "program": "VASP 6.6.1, with our DFT code for the band gap and the permittivities, and pydefect 0.10.1 for the correction", "known_error": "Hydrogen's levels were 0.13 eV from measured ones on average in eight semiconductors, though in wide gaps it came out deep where a shallow state is also seen."}, "notes": ["Charges from +1 to −1 were calculated, in a supercell of 78 atoms whose images lie 10.0 Å apart. There, at one mean-value k-point, away from Γ, VASP relaxed twelve defect structures with PBEsol, and then, with r²SCAN+rVV10, the best at each charge that the defect held. A relaxation stops, often at its first step in the second functional, once it is predicted to gain under 4 meV more in the first or 8 meV in the second, and that gain is counted. One that runs out of steps may have up to 50 meV left. The size correction (after Kumagai and Oba) uses a static permittivity of 6.4 to 10.0 by axis.", "Only its likeliest places were calculated, so a lower one may have been missed. Only the nearest neighbours are listed, so longer bonds may be left out.", "In our tests on seven alkali halides, DD-RSH-CAM's gap was within 0.45 eV of the measured one in five, and 0.8 and 1.3 eV too wide in the two fluorides. So this gap may be too wide, and levels may lie nearer one edge or both than is given.", "The remaining notes are on the crystal's structure and ground state.", "The gap of a halide in r²SCAN+rVV10 is typically 25 to 35% too narrow, by our tests."], "caution": "Some of these results are doubtful; see the notes after them.", "structure": {"cell": {"a": 17.112, "b": 4.816, "c": 9.992, "beta": 111.54}, "sites": [["Ba", "4e", 0, 0.04, 0.25], ["Te", "8f", 0.1606, 0.452, 0.5642], ["F", "8f", 0.061, 0.2538, 0.555], ["F", "8f", 0.0737, 0.4389, 0.8695], ["F", "8f", 0.1094, 0.2747, 0.1522], ["F", "8f", 0.1676, 0.0968, 0.4625], ["F", "8f", 0.2024, 0.2612, 0.7485]], "relaxed_in": "r²SCAN+rVV10", "starting_structure": "a calculated one from the Materials Project"}, "values": {"host_band_gap_eV": 9.07, "stable_charges": [1, -1], "further_charges_may_be_stable": true, "transition_levels": [{"charges": "+1/-1", "above_valence_band_eV": 5.72, "below_conduction_band_eV": 3.36}]}, "ground_state": {"method": "r²SCAN+rVV10", "program": "our DFT code", "energy_above_hull_meV_per_atom": 0, "magnetic_order": "none"}, "notes_on_the_results": {"notes": ["VASP then ran DD-RSH-CAM on three of the defect's structures and on the perfect cell, with the atoms held. Those are the states that were stable in r²SCAN or might become so, and the hybrid hasn't tested any other charge. The valence-band top is the perfect cell's highest level, moved by r²SCAN's step from its k-point to the true top, and the gap of 9.1 eV is DD-RSH-CAM's by our DFT code. These values leave out spin–orbit coupling, which narrows the ground state's gap by 0.10 eV. DD-RSH-CAM's share of exact exchange falls from 100% at short range to 39% at long range, which is the inverse of the crystal's electronic permittivity, and is half way between at 0.3 Å.", "As the Fermi level rises through the gap, the defect's charge goes from +1 to −1. (+1/−1) lies 5.72 eV above the valence-band top and 3.36 eV below the conduction-band bottom. It takes more than one electron at once, but there the charge 0 lies 0.05 eV higher, so near that a negative U isn't shown.", "Counting from the valence-band top, the study from r²SCAN+rVV10's energies, in HSE06's gap of 6.6 eV, has (+1/−1) at 3.91 eV. That puts (+1/−1) 2.65 eV below HSE06's conduction-band bottom.", "At a charge of +1, it has 2 F at 1.10 to 1.19 Å. At a charge of −1, it has 1 Te at 1.70 Å, and one F atom has moved 1.0 Å away from it.", "At a charge of 0, DD-RSH-CAM leaves a force of 1.9 eV/Å, net of any in the perfect cell, on an atom of a localised state that misses being stable by 0.05 eV, so that state might gain up to some tenths of an eV by relaxing."]}, "run_times": {"this_property": ["Our DFT code, r²SCAN DFPT permittivity and Born charges with their ground state (26 atoms, 30 k-points, further k-points of its own for the field's response): 19 s on 16 vCPUs (AMD EPYC).", "Our DFT code, RPA@r²SCAN dielectric matrix at one q-point with its ground state (26 atoms, 3 k-points, 1,598 empty bands, 150 eV screening cutoff): 46 s on 16 vCPUs (AMD EPYC).", "Our DFT code, DD-RSH-CAM single point (26 atoms, 16 k-points): 1.9 min on 16 vCPUs (AMD EPYC).", "Our DFT code, DD-RSH-CAM's screened stand-in single point with band energies (26 atoms, 16 k-points, bands at 4 k-points): 2.5 min on 16 vCPUs (AMD EPYC).", "Our DFT code, r²SCAN single point (26 atoms, 30 k-points): 13 s on 4 vCPUs (AMD EPYC).", "Our DFT code, r²SCAN single point (26 atoms, 108 k-points): 18 s on 16 vCPUs (AMD EPYC).", "Our DFT code, r²SCAN single point with band energies, 3 runs (26 atoms, 30 k-points): from 12 s (bands at 33 k-points) to 14 s (bands at 67 k-points) on 16 vCPUs (AMD EPYC), summing to 39 s.", "Our DFT code, HSE06 single point with band energies (26 atoms, 16 k-points, bands at 4 k-points): 2.2 min on 16 vCPUs (AMD EPYC).", "Our DFT code, r²SCAN single point with band energies (26 atoms, 60 k-points, bands at 4 k-points): 23 s on 4 vCPUs (Intel Xeon 6975P-C).", "Our DFT code, r²SCAN DFPT Γ-point phonons, permittivity and Born charges with their ground state (26 atoms, 30 k-points, further k-points of its own for the field's response): 77 s on 16 vCPUs (AMD EPYC).", "pydefect, finite-size charge corrections, 14 runs: 2 to 4 s each on 4 vCPUs, summing to 40 s.", "Its runs, timed or not, include those on the perfect crystal, and the semilocal search for the defect's structures."]}}